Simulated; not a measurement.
{"formula": "SrMgPd4Sb2", "space_group": "R-3m", "property": "Mössbauer parameters", "of": {"nucleus": "121Sb"}, "method": {"name": "r²SCAN", "program": "dft", "known_error": "In our tests its isomer shifts missed 16 measured ones by 0.5 mm/s on average, and its quadrupole couplings missed 83 measured ones of various elements, three of them Sb's, by 10% in the median."}, "notes": ["The parameters are for atoms at rest. Velocities are for the γ ray of 37.13 keV. The coupling is eQVzz, for the ground level's tabulated quadrupole moment Q of −543 mb (Stone, IAEA, INDC(NDS)-0833, 2021).", "The isomer shift is against InSb, from the density at the nucleus by a straight line that is fitted to the measured shifts of 16 sites. In our tests that line put InSb itself at +0.47 mm/s, and not at zero. How well it ranks similar crystals hasn't been tested.", "Spin–orbit coupling is left out, which can move the gradients at and beside Sb. In our tests it moved some heavy elements' by next to nothing, and Bi's in Bi₂Se₃ by over half."], "values": {"sites": {"Sb": {"isomer_shift_mm_per_s": 1.67, "quadrupole_coupling_mm_per_s": 1.65, "Vzz_1e21_V_per_m2": -3.76, "asymmetry": 0, "Vzz_axis": "along c (towards a neighbouring Pd)"}}}, "structure": {"cell": {"a": 4.531, "c": 27.408}, "sites": [["Sr", "3a", 0, 0, 0], ["Mg", "3b", 0, 0, 0.5], ["Pd", "6c", 0, 0, 0.1398], ["Pd", "6c", 0, 0, 0.4075], ["Sb", "6c", 0, 0, 0.243]], "relaxed_in": "r²SCAN", "starting_structure": "a calculated one from the Alexandria database"}, "ground_state": {"method": "r²SCAN", "program": "dft", "energy_above_hull_meV_per_atom": 75, "magnetic_order": "none"}, "notes_on_the_results": {"notes": ["By Löwdin's projections, Sb's valence shell holds 1.54 s and 3.68 p electrons, of which the p orbital along the axis of Vzz holds 1.30 electrons, and the two across it 1.19 each on average. These counts move charge from anions to cations, so they compare only between sites with like neighbours, and to about 0.03 electron. In our tests an imbalance of under 0.2 electron followed the gradient poorly. In a few test crystals an s electron was worth about −19 mm/s of shift, and a p electron +1."]}, "run_times": {"this_property": ["r²SCAN single point with electric field gradients, 2 runs (8 atoms): 9 s (1,372 k-points) and 16 s (2,700 k-points) on 16 vCPUs (AMD EPYC).", "r²SCAN single point (8 atoms, 578 k-points): 28 s on 4 vCPUs (AMD EPYC).", "Together these used 8.5 vCPU-minutes."]}}